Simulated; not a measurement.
{"formula": "SnB2O3F2", "space_group": "P31m", "property": "electric field gradients and quadrupole couplings", "method": {"name": "r²SCAN", "program": "dft", "known_error": "In our tests on 74 crystals, 83 quadrupole couplings of various elements lay typically 10% from the measured ones, and within 25% four times in five, though small ones can be far off."}, "notes": ["The gradients are for atoms at rest. Vzz is the tensor's principal value of largest size. A coupling is the size of eQVzz/h, for the isotope's tabulated quadrupole moment Q (Stone, IAEA, INDC(NDS)-0833, 2021).", "Spin–orbit coupling is left out, which can move the gradients at and beside Sn. In our tests it moved some heavy elements' by next to nothing, and Bi's in Bi₂Se₃ by over half.", "The remaining notes are on the crystal's structure and ground state.", "The gap in r²SCAN is typically 20 to 30% too narrow, by our tests."], "structure": {"cell": {"a": 4.509, "c": 4.78}, "sites": [["Sn", "1a", 0, 0, 0], ["B", "2b", "1/3", "2/3", 0.3987], ["O", "3c", 0.3941, 0, 0.2948], ["F", "2b", "1/3", "2/3", 0.6945]], "relaxed_in": "r²SCAN", "starting_structure": "a calculated one from the Open Quantum Materials Database"}, "values": {"sites": {"Sn": {"Vzz_1e21_V_per_m2": -17.4, "asymmetry": 0.0}, "B": {"Vzz_1e21_V_per_m2": 0.33, "asymmetry": 0.0, "Vzz_axis": "along c (towards a neighbouring F)", "isotope": "11B", "quadrupole_coupling_size_MHz": 0.327, "highest_NQR_line_MHz": 0.163}, "O": {"Vzz_1e21_V_per_m2": -9.36, "asymmetry": 0.7, "isotope": "17O", "quadrupole_coupling_size_MHz": 5.79, "highest_NQR_line_MHz": 1.61}, "F": {"Vzz_1e21_V_per_m2": 15.2, "asymmetry": 0.0}}}, "ground_state": {"method": "r²SCAN", "program": "dft", "energy_above_hull_meV_per_atom": 0, "magnetic_order": "none"}, "notes_on_the_results": {"notes": ["By Löwdin's projections, B's p orbital along the axis of Vzz holds 0.53 electrons, and the two across it 0.59 each on average. These counts move charge from anions to cations, so they compare only between sites with like neighbours, and to about 0.03 electron. So small an imbalance says little about the gradient."]}, "run_times": {"this_property": ["r²SCAN single point with electric field gradients (8 atoms, 8×8×8 k-mesh): 8 s on 4 vCPUs (Intel Xeon).", "r²SCAN single point (8 atoms, 8×8×8 k-mesh): 8 s on 4 vCPUs (AMD EPYC).", "Together these used 64 vCPU-seconds."]}}